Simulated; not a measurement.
{"formula": "VPd12Zn3", "space_group": "P4/mmm", "property": "relaxed structure and formation energy", "method": {"name": "r²SCAN", "program": "dft", "known_error": "On magnetic metals in our tests, it missed measured formation enthalpies by 0.08 eV per atom and volumes by 2% on average. Its competing phases and elements may have used any of our builds. Put on one zero, their energies agreed within 0.13 meV per atom in nine of ten, but about one magnetic run in fifty ended in another state."}, "notes": ["A learned potential took the relaxation's first steps, and DFT finished it. No distortion of lower symmetry was looked for, except any that an order of spins or orbitals brings, so the crystal may be unstable against one.", "The hull is built from a list of measured and predicted phases of these elements, in the same method. Most of those were relaxed by a learned potential and then loosely by DFT, which in a few left the potential's cell as it was.", "In our tests the cohesive energies of 22 transition metals missed by 0.4 eV per atom on average, and a compound carries its elements' errors in proportion.", "The states at the Fermi level are averaged over about 0.1 eV.", "A label such as Pd1 counts that element's sites, in the structure's order.", "The formation energy is relative to bcc V, fcc Pd (ferromagnetic in r²SCAN, unlike the real metal; the moments lower that metal by about 10 meV per Pd atom) and hcp Zn.", "Our list of phases has no other structure of this formula, so none was compared.", "r²SCAN can give a metal moments that are too large, or that the real one lacks, and can choose the wrong order."], "structure": {"cell": {"a": 3.858, "c": 15.597}, "sites": [["V", "1a", 0, 0, 0], ["Pd", "1c", 0.5, 0.5, 0], ["Pd", "1d", 0.5, 0.5, 0.5], ["Pd", "2h", 0.5, 0.5, 0.2481], ["Pd", "4i", 0, 0.5, 0.1224], ["Pd", "4i", 0, 0.5, 0.3748], ["Zn", "1b", 0, 0, 0.5], ["Zn", "2g", 0, 0, 0.252]], "relaxed_in": "r²SCAN", "before_relaxation": {"source": "a calculated one from the Alexandria database", "space_group": "P4/mmm", "cell": {"a": 3.898, "c": 15.696}, "sites": [["V", "1a", 0, 0, 0], ["Pd", "1c", 0.5, 0.5, 0], ["Pd", "1d", 0.5, 0.5, 0.5], ["Pd", "2h", 0.5, 0.5, 0.2471], ["Pd", "4i", 0, 0.5, 0.1205], ["Pd", "4i", 0, 0.5, 0.3745], ["Zn", "1b", 0, 0, 0.5], ["Zn", "2g", 0, 0, 0.2512]]}}, "values": {"formation_energy_eV_per_atom": -0.321, "energy_above_hull_meV_per_atom": 37, "cohesive_energy_eV_per_atom": 3.96, "band_gap_eV": 0.0, "states_at_fermi_level_per_eV_per_atom": 0.93, "unenhanced_sommerfeld_coefficient_mJ_per_K2_per_mol_of_atoms": 2.19, "density_g_per_cm3": 10.9, "volume_Å3_per_atom": 14.51, "magnetic_order": "antiferromagnetic", "kind_of_order_is_decided_in_this_method": true, "net_moment_μB_per_formula_unit": 0.0, "dimensions_of_bonding": 3, "is_polar": false, "nearest_neighbours_Å": {"Pd–Pd": 2.71, "V–Pd": 2.71, "Pd–Zn": 2.72}, "neighbours": {"V": "12 Pd (8 at 2.71 and 4 at 2.73 Å) [cuboctahedron]", "Pd1": "8 Pd at 2.71 Å and 4 V at 2.73 Å [cuboctahedron]", "Pd2, Pd3 and Pd5": "4 Zn at 2.72 to 2.74 Å and 8 Pd at 2.73 to 2.76 Å [cuboctahedron]", "Pd4": "2 V at 2.71 Å, 8 Pd (2 at 2.71, 4 at 2.73 and 2 at 2.75 Å) and 2 Zn at 2.79 Å [cuboctahedron]", "Zn1 and Zn2": "12 Pd at 2.72 to 2.79 Å [cuboctahedron]"}, "shortest_distances_of_other_pairs_Å": {"V–V": 3.86, "Zn–Zn": 3.86, "V–Zn": 3.93}, "lowest_mixture_of_other_formulas": [{"formula": "Pd2Zn", "space_group": "Pnma", "share_of_atoms": 0.562, "formation_energy_eV_per_atom": -0.48, "structure_is_from": "the Materials Project"}, {"formula": "VPd5", "space_group": "Cmmm", "share_of_atoms": 0.25, "formation_energy_eV_per_atom": -0.224, "structure_is_from": "Alexandria"}, {"formula": "VPd8", "space_group": "I4/mmm", "share_of_atoms": 0.188, "formation_energy_eV_per_atom": -0.173, "structure_is_by_analogy": true}], "energy_above_that_mixture_meV_per_atom": 37}, "run_times": {"relaxation_and_ground_state": ["The learned potential PET-OMat, first guess at the structure, which DFT may not use (16 atoms): 8 s on 4 vCPUs (AMD EPYC).", "r²SCAN single point, 4 runs (16 atoms): from 20 s (196 k-points, light settings) to 51 s (200 k-points, spin-polarised, light settings) on 4 vCPUs (Intel Xeon), summing to 2.5 min.", "r²SCAN single point, 8 runs (spin-polarised): from 18 s (16 atoms, 256 k-points, light settings) to 93 s (32 atoms, 400 k-points) on 16 vCPUs (Intel Xeon), summing to 6.2 min.", "r²SCAN relaxation, 2 runs (spin-polarised, 5 steps): 41 s (16 atoms, 196 k-points) and 84 s (32 atoms, 100 k-points) on 16 vCPUs (Intel Xeon).", "r²SCAN single point with band energies (32 atoms, 400 k-points, bands at 65 k-points, spin-polarised): 5.3 min on 16 vCPUs (Intel Xeon).", "Together these used 3.8 vCPU-hours."]}}